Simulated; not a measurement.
{"formula": "NiPd5Zn4", "space_group": "P4/mmm", "property": "Bader charges", "method": {"name": "r²SCAN, with Bader's analysis of the density", "program": "our DFT code", "known_error": "In our tests on over 100 crystals, our DFT code's and VASP's mean charges of an element differed by 0.01 e in the median, and by about 0.3 e at most, in perchlorates, where our DFT code's match a calculation with all the electrons."}, "notes": ["Sites are numbered by element in the order of the structure's list, and are given only where an element's atoms differ by 0.05 e or more.", "A Bader charge is not an oxidation state: in a salt it's usually smaller, and in an alloy it also counts how the atoms share the space.", "Our own script averages the atoms' charges, and gives any maximum of the density on a bond between two like atoms of a non-metal or metalloid to those atoms.", "Electrons between the atoms, as in an electride, count as an atom's unless the density has a maximum there.", "The remaining notes are on the crystal's structure and ground state.", "r²SCAN can give a metal moments that are too large, or that the real one lacks, and can choose the wrong order."], "values": {"mean_charges_e": {"Ni": 0.27, "Pd": -0.43, "Zn": 0.48}, "charges_of_unlike_sites_e": {"Pd1": -0.47, "Pd2": -0.39, "Pd3": -0.46}, "mean_basin_volumes_Å3": {"Ni": 10.9, "Pd": 16.4, "Zn": 11.1}}, "structure": {"cell": {"a": 2.907, "c": 16.237}, "sites": [["Ni", "1a", 0, 0, 0], ["Pd", "1d", 0.5, 0.5, 0.5], ["Pd", "2h", 0.5, 0.5, 0.0963], ["Pd", "2h", 0.5, 0.5, 0.2966], ["Zn", "2g", 0, 0, 0.1944], ["Zn", "2g", 0, 0, 0.3981]], "relaxed_in": "r²SCAN", "starting_structure": "a calculated one from the Alexandria database"}, "ground_state": {"method": "r²SCAN", "program": "our DFT code", "energy_above_hull_meV_per_atom": 36, "magnetic_order": "antiferromagnetic"}, "run_times": {"this_property": ["Our DFT code, r²SCAN single point with Bader charges (20 atoms, 400 k-points, spin-polarised): 2.3 min on 16 vCPUs (AMD EPYC)."]}}